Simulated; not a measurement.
{"series": "Responses to fields and strains: Fluorite oxides with 4 Gd on cation sites, 2 Ce on cation sites and 2 anion vacancies, in a cell of 32 formula units, stress-free", "what_changes": "the host", "about": "These values are gathered from the members' own records, and the series may have further members that aren't given here. A pair of members is compared in the methods that have both. The methods disagree on it if two put it in opposite orders, each by more than any stated margin, and it's otherwise too close to tell if one is within that margin. Signs are counted likewise. A percentage is null where the mean size is within the margin. Agreement between methods doesn't show that they're right.", "quantities": [{"quantity": "the polar phase's mean static permittivity", "methods_and_checks": ["DFT, for one domain at 0 K, from structures that the learned potential PET-MAD proposed. Each functional has its own relaxations. Against measurements, the static permittivity of stress-free cells in r²SCAN+rVV10 had errors of −31 to +145% (8 values) in HfO2 and its alloys and −11 to +27% (6 values) in ZrO2 and its alloys."], "members": [{"member": "Hf0.5Zr0.5O2", "note": "In every method the polar cell lies 42 to 43% of the way from the pure phase to the tetragonal phase, so its piezoelectric constants can be far from an undistorted one's. Of two searches for the stress-free polar phase, before any neutral vacancy was added, the less distorted cell was kept, which lay 42% of the way to another phase or variant. The other, at 43%, was 12 meV per formula unit lower in r²SCAN+rVV10. The polar phase's ions don't respond linearly to fields of ±1 MV/cm in r²SCAN+rVV10, so its linear values may hold only for much smaller ones.", "r²SCAN+rVV10": 38.1, "r²SCAN": 35.1, "HSE06": 32.4}, {"member": "HfO2", "note": "In every method the polar cell lies 41% of the way from the pure phase to the tetragonal phase, so its piezoelectric constants can be far from an undistorted one's.", "r²SCAN+rVV10": 25.2, "r²SCAN": 26.2}, {"member": "ZrO2", "note": "No value in r²SCAN+rVV10. It distorted past our own limits for counting it as that phase, or changed its variant."}], "agreement": {"margin": 0.3, "all methods": {"on_each_member's_sign": {"agree": 2, "disagree": 0}, "on_each_pair's_order": {"agree": 1, "disagree": 0}}, "r²SCAN against r²SCAN+rVV10": {"on_each_member's_sign": {"agree": 2, "disagree": 0}, "on_each_pair's_order": {"agree": 1, "disagree": 0}, "mean_difference": -1.0, "mean_absolute_difference_as_percent_of_the_mean_size": 6.3, "mean_absolute_difference_in_changes_between_members_as_percent_of_their_mean_size": 31.0}}}, {"quantity": "the polar phase's e33, in C/m²", "methods_and_checks": ["DFT, for one domain at 0 K, from structures that the learned potential PET-MAD proposed. Each functional has its own relaxations. Signs are for an axis along the polarisation, as counted from the fluorite structure. This quantity wasn't checked against measurements in HfO2 or ZrO2."], "members": [{"member": "Hf0.5Zr0.5O2", "note": "In every method the polar cell lies 42 to 43% of the way from the pure phase to the tetragonal phase, so its piezoelectric constants can be far from an undistorted one's. Of two searches for the stress-free polar phase, before any neutral vacancy was added, the less distorted cell was kept, which lay 42% of the way to another phase or variant. The other, at 43%, was 12 meV per formula unit lower in r²SCAN+rVV10. The polar phase's ions don't respond linearly to fields of ±1 MV/cm in r²SCAN+rVV10, so its linear values may hold only for much smaller ones.", "r²SCAN": -0.76, "HSE06": -0.41}, {"member": "HfO2", "note": "In every method the polar cell lies 41% of the way from the pure phase to the tetragonal phase, so its piezoelectric constants can be far from an undistorted one's.", "r²SCAN": -0.49}, {"member": "ZrO2", "note": "No value in r²SCAN+rVV10. It distorted past our own limits for counting it as that phase, or changed its variant."}]}, {"quantity": "the polar phase's d33 with its plane clamped, in pm/V", "methods_and_checks": ["DFT, for one domain at 0 K, from structures that the learned potential PET-MAD proposed. Each functional has its own relaxations. Signs are for an axis along the polarisation, as counted from the fluorite structure. This quantity wasn't checked against measurements in HfO2 or ZrO2."], "members": [{"member": "Hf0.5Zr0.5O2", "note": "In every method the polar cell lies 42 to 43% of the way from the pure phase to the tetragonal phase, so its piezoelectric constants can be far from an undistorted one's. Of two searches for the stress-free polar phase, before any neutral vacancy was added, the less distorted cell was kept, which lay 42% of the way to another phase or variant. The other, at 43%, was 12 meV per formula unit lower in r²SCAN+rVV10. The polar phase's ions don't respond linearly to fields of ±1 MV/cm in r²SCAN+rVV10, so its linear values may hold only for much smaller ones.", "r²SCAN": -1.75, "HSE06": -0.78}, {"member": "HfO2", "note": "In every method the polar cell lies 41% of the way from the pure phase to the tetragonal phase, so its piezoelectric constants can be far from an undistorted one's.", "r²SCAN": -1.21}, {"member": "ZrO2", "note": "No value in r²SCAN+rVV10. It distorted past our own limits for counting it as that phase, or changed its variant."}]}, {"quantity": "the tetragonal phase's mean static permittivity", "methods_and_checks": ["DFT, for one domain at 0 K, from structures that the learned potential PET-MAD proposed. Each functional has its own relaxations. Against measurements, the static permittivity of stress-free cells in r²SCAN+rVV10 had errors of −31 to +145% (8 values) in HfO2 and its alloys and −11 to +27% (6 values) in ZrO2 and its alloys."], "members": [{"member": "Hf0.5Zr0.5O2", "note": "In r²SCAN+rVV10 it's nearer to the cubic phase than to the tetragonal one. In every method the tetragonal cell has distorted with the cell's own period, and only 46 to 51% of the Hf and Zr that could have eight bonds keep them. That can halve its permittivity.", "r²SCAN+rVV10": 27.7, "r²SCAN": 29.4, "PBEsol": 29.6, "LDA": 27.1, "HSE06": 28.1}, {"member": "HfO2", "note": "In every method the tetragonal cell has distorted with the cell's own period, and only 15 to 36% of the Hf and Zr that could have eight bonds keep them. That can halve its permittivity.", "r²SCAN+rVV10": 28.0, "r²SCAN": 28.6, "PBEsol": 29.6, "LDA": 30.1, "HSE06": 29.0}, {"member": "ZrO2", "note": "In r²SCAN+rVV10, r²SCAN, PBEsol and HSE06 the tetragonal cell has distorted with the cell's own period, and only 36 to 77% of the Hf and Zr that could have eight bonds keep them. That can halve its permittivity.", "r²SCAN+rVV10": 34.2, "r²SCAN": 31.3, "PBEsol": 35.9, "LDA": 32.1, "HSE06": 29.2}], "agreement": {"margin": 0.3, "all methods": {"on_each_member's_sign": {"agree": 3, "disagree": 0}, "on_each_pair's_order": {"agree": 1, "disagree": 1, "too_close_to_tell": 1}}, "r²SCAN against r²SCAN+rVV10": {"on_each_member's_sign": {"agree": 3, "disagree": 0}, "on_each_pair's_order": {"agree": 2, "disagree": 0, "too_close_to_tell": 1}, "mean_difference": -0.2, "mean_absolute_difference_as_percent_of_the_mean_size": 5.8, "mean_absolute_difference_in_changes_between_members_as_percent_of_their_mean_size": 70.8}, "PBEsol against r²SCAN+rVV10": {"on_each_member's_sign": {"agree": 3, "disagree": 0}, "on_each_pair's_order": {"agree": 2, "disagree": 0, "too_close_to_tell": 1}, "mean_difference": 1.73, "mean_absolute_difference_as_percent_of_the_mean_size": 5.8, "mean_absolute_difference_in_changes_between_members_as_percent_of_their_mean_size": 4.6}, "LDA against r²SCAN+rVV10": {"on_each_member's_sign": {"agree": 3, "disagree": 0}, "on_each_pair's_order": {"agree": 2, "disagree": 0, "too_close_to_tell": 1}, "mean_difference": -0.2, "mean_absolute_difference_as_percent_of_the_mean_size": 5.3, "mean_absolute_difference_in_changes_between_members_as_percent_of_their_mean_size": 64.6}, "HSE06 against r²SCAN+rVV10": {"on_each_member's_sign": {"agree": 3, "disagree": 0}, "on_each_pair's_order": {"agree": 1, "disagree": 0, "too_close_to_tell": 2}, "mean_absolute_difference_as_percent_of_the_mean_size": 7.1, "mean_absolute_difference_in_changes_between_members_as_percent_of_their_mean_size": 92.3}}}, {"quantity": "the monoclinic phase's mean static permittivity", "methods_and_checks": ["DFT, for one domain at 0 K, from structures that the learned potential PET-MAD proposed. Each functional has its own relaxations. Against measurements, the static permittivity of stress-free cells in r²SCAN+rVV10 had errors of −31 to +145% (8 values) in HfO2 and its alloys and −11 to +27% (6 values) in ZrO2 and its alloys."], "members": [{"member": "Hf0.5Zr0.5O2", "r²SCAN+rVV10": 19.4, "r²SCAN": 19.9, "PBEsol": 20.3, "LDA": 19.2, "HSE06": 19.2}, {"member": "HfO2", "r²SCAN+rVV10": 18.5, "r²SCAN": 18.9, "PBEsol": 19.2, "LDA": 18.4, "HSE06": 18.0}, {"member": "ZrO2", "r²SCAN+rVV10": 20.8, "r²SCAN": 21.1, "PBEsol": 21.3, "LDA": 20.3, "HSE06": 20.2}], "agreement": {"margin": 0.2, "all methods": {"on_each_member's_sign": {"agree": 3, "disagree": 0}, "on_each_pair's_order": {"agree": 3, "disagree": 0}}, "r²SCAN against r²SCAN+rVV10": {"on_each_member's_sign": {"agree": 3, "disagree": 0}, "on_each_pair's_order": {"agree": 3, "disagree": 0}, "mean_difference": 0.4, "mean_absolute_difference_as_percent_of_the_mean_size": 2.0, "mean_absolute_difference_in_changes_between_members_as_percent_of_their_mean_size": 8.7}, "PBEsol against r²SCAN+rVV10": {"on_each_member's_sign": {"agree": 3, "disagree": 0}, "on_each_pair's_order": {"agree": 3, "disagree": 0}, "mean_difference": 0.7, "mean_absolute_difference_as_percent_of_the_mean_size": 3.6, "mean_absolute_difference_in_changes_between_members_as_percent_of_their_mean_size": 17.4}, "LDA against r²SCAN+rVV10": {"on_each_member's_sign": {"agree": 3, "disagree": 0}, "on_each_pair's_order": {"agree": 3, "disagree": 0}, "mean_difference": -0.267, "mean_absolute_difference_as_percent_of_the_mean_size": 1.4, "mean_absolute_difference_in_changes_between_members_as_percent_of_their_mean_size": 17.4}, "HSE06 against r²SCAN+rVV10": {"on_each_member's_sign": {"agree": 3, "disagree": 0}, "on_each_pair's_order": {"agree": 3, "disagree": 0}, "mean_difference": -0.433, "mean_absolute_difference_as_percent_of_the_mean_size": 2.2, "mean_absolute_difference_in_changes_between_members_as_percent_of_their_mean_size": 17.4}}}]}